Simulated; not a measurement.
{"formula": "KPt2Se3", "space_group": "R-3m", "property": "relaxed structure and formation energy", "method": {"name": "r²SCAN+rVV10", "program": "our DFT code", "known_error": "On compounds with a large volume per atom in our tests, it missed measured formation enthalpies by 0.06 eV per atom and volumes by 1.7% on average. Its competing phases and elements may have used any of our builds. Put on one zero, their energies agreed within 0.13 meV per atom in nine of ten, but about one magnetic run in fifty ended in another state."}, "notes": ["A learned potential took the relaxation's first steps, and DFT finished it. No distortion of lower symmetry was looked for, except any that an order of spins or orbitals brings, so the crystal may be unstable against one.", "The values with spin–orbit coupling rest on a further run, with no atom moved. All the others leave it out. In our tests on six compounds, our DFT code and VASP differed by 0.01 eV per atom on average in the coupling's effect on the formation energy.", "The hull is built from a list of measured and predicted phases of these elements, in the same method. Most of those were relaxed by a learned potential and then loosely by DFT, which in a few left the potential's cell as it was.", "In our tests the cohesive energies of 22 transition metals missed by 0.4 eV per atom on average, and a compound carries its elements' errors in proportion.", "A label such as Pt1 counts that element's sites, in the structure's order.", "The formation energy is relative to bcc K, fcc Pt and trigonal Se.", "With spin–orbit coupling a gap in r²SCAN+rVV10 is usually too narrow, so it needn't be nearer the real one than the gap without."], "caution": "Some of these results are doubtful; see the notes after them.", "values": {"formation_energy_eV_per_atom": -0.715, "energy_above_hull_meV_per_atom": 0, "cohesive_energy_eV_per_atom": 4.26, "band_gap_eV": 1.02, "gap_is_direct": true, "least_direct_gap_eV": 1.02, "density_g_per_cm3": 7.41, "volume_Å3_per_atom": 24.87, "magnetic_order": "none", "formation_energy_with_spin_orbit_eV_per_atom": -0.693, "band_gap_with_spin_orbit_eV": 0.89, "least_direct_gap_with_spin_orbit_eV": 0.89, "dimensions_of_bonding": 3, "is_polar": false, "nearest_neighbours_Å": {"Pt–Se": 2.45, "K–Pt": 3.3}, "neighbours": {"K": "3 Pt at 3.30 Å and 9 Se (3 at 3.36 and 6 at 3.90 Å) [3 more Se at 4.31 Å]", "Pt1": "6 Se at 2.52 Å [PtSe₆ octahedron, angles 83 to 97°]", "Pt2": "4 Se at 2.45 Å and 2 K at 3.30 Å [PtSe₄ square, angles 86 to 94°]", "Se": "3 Pt (2 at 2.45 and 1 at 2.52 Å) and 3 K (1 at 3.36 and 2 at 3.90 Å)"}, "shortest_distances_of_other_pairs_Å": {"Pt–Pt": 3.69}, "lowest_mixture_of_other_formulas": [{"formula": "K2PtSe2", "space_group": "Immm", "share_of_atoms": 0.417, "formation_energy_eV_per_atom": -1.061, "structure_is_from": "the Materials Project"}, {"formula": "PtSe2", "space_group": "P-3m1", "share_of_atoms": 0.333, "formation_energy_eV_per_atom": -0.443, "structure_is_from": "the Materials Project"}, {"formula": "Pt5Se4", "space_group": "P2_1/c", "share_of_atoms": 0.25, "formation_energy_eV_per_atom": -0.362, "structure_is_from": "the Materials Project"}], "energy_above_that_mixture_meV_per_atom": -35}, "structure": {"cell": {"a": 7.38, "c": 18.988}, "sites": [["K", "6c", 0, 0, 0.2008], ["Pt", "3a", 0, 0, 0], ["Pt", "9e", 0.5, 0, 0], ["Se", "18h", 0.1626, 0.8374, 0.6003]], "relaxed_in": "r²SCAN+rVV10", "before_relaxation": {"source": "a calculated one from the Materials Project", "space_group": "R-3m", "cell": {"a": 7.428, "c": 19.5}, "sites": [["K", "6c", 0, 0, 0.2004], ["Pt", "3a", 0, 0, 0], ["Pt", "9e", 0.5, 0, 0], ["Se", "18h", 0.1628, 0.8372, 0.6027]]}}, "notes_on_the_results": {"notes": ["Through its 6 Se, Pt1 shares edges with 6 Pt. Through its 4 Se, Pt2 shares edges with 2 Pt, and corners with 4 Pt (Pt–Se–Pt 98°). That count leaves out K.", "Another structure of this formula, one built by analogy with a form of NaPt₂Se₃, in space group P6_3mc, lies 2 meV per atom above the crystal, which counts as a tie, and has nearly the same volume.", "The relaxed crystal is itself among the listed phases, one from the Materials Project, and the Materials Project or the COD lists a sample in its space group.", "No moments survive from a start with parallel spins.", "The band gap is direct, at the zone-boundary point k = (0, 0.5, 1). Here k is in the reciprocal axes of the conventional cell.", "At its size, the gap in r²SCAN+rVV10 is typically 20 to 40% too narrow, by our tests, and can be under half the real one."]}, "run_times": {"relaxation_and_ground_state": ["Our DFT code, r²SCAN+rVV10 single point, 3 runs (12 atoms): from 7 s (3×3×3 k-mesh, spin-polarised) to 23 s (5×5×5 k-mesh) on 4 vCPUs, summing to 37 s.", "Our DFT code, r²SCAN+rVV10 relaxation (12 atoms, 3×3×3 k-mesh, 6 steps): 10 s on 16 vCPUs (Intel Xeon).", "Our DFT code, r²SCAN+rVV10 single point with band energies, 2 runs (12 atoms, 3×3×3 k-mesh): 4 s (bands at 6 k-points) and 14 s (bands at 33 k-points) on 4 vCPUs (AMD EPYC).", "Our DFT code, r²SCAN+rVV10+SOC single point with band energies (12 atoms, 3×3×3 k-mesh, bands at 8 k-points): 16 s on 4 vCPUs (Intel Xeon 6975P-C).", "Our DFT code, r²SCAN+rVV10+SOC single point with band energies (12 atoms, 3×3×3 k-mesh, with a search for the band edges over many further k-points): 3 s on one H100 GPU.", "Together these used 7.4 vCPU-minutes and 3 s of an H100."]}}